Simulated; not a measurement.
{"formula": "CuAu3Zn8", "space_group": "Fmmm", "property": "Bader charges", "method": {"name": "r²SCAN, with Bader's analysis of the density", "program": "our DFT code", "known_error": "In our tests on over 100 crystals, our DFT code's and VASP's mean charges of an element differed by 0.01 e in the median, and by about 0.3 e at most, in perchlorates, where our DFT code's match a calculation with all the electrons."}, "notes": ["Sites are numbered by element in the order of the structure's list, and are given only where an element's atoms differ by 0.05 e or more.", "A Bader charge is not an oxidation state: in a salt it's usually smaller, and in an alloy it also counts how the atoms share the space.", "Our own script averages the atoms' charges, and gives any maximum of the density on a bond between two like atoms of a non-metal or metalloid to those atoms.", "Electrons between the atoms, as in an electride, count as an atom's unless the density has a maximum there.", "The values leave out spin–orbit coupling."], "values": {"mean_charges_e": {"Cu": -0.25, "Au": -0.84, "Zn": 0.34}, "charges_of_unlike_sites_e": {"Au1": -0.89, "Au2": -0.81}, "mean_basin_volumes_Å3": {"Cu": 14.4, "Au": 22.3, "Zn": 13.9}}, "structure": {"cell": {"a": 6.242, "b": 8.737, "c": 14.122}, "sites": [["Cu", "4a", 0, 0, 0], ["Au", "4b", 0, 0, 0.5], ["Au", "8f", 0.25, 0.25, 0.25], ["Zn", "16m", 0, 0.2441, 0.0948], ["Zn", "16n", 0.2351, 0, 0.1476]], "relaxed_in": "r²SCAN", "starting_structure": "a calculated one from the Alexandria database"}, "ground_state": {"method": "r²SCAN", "program": "our DFT code", "energy_above_hull_meV_per_atom": 51, "magnetic_order": "none"}, "run_times": {"this_property": ["Our DFT code, r²SCAN single point with Bader charges (12 atoms, 504 k-points): 11 s on 16 vCPUs (AMD EPYC)."]}}